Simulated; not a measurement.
{"step": "MoBr2* → MoBr* + Br*", "face": "Mo₅Si₃(110)", "about": "Part of a network of reactions for the thermal atomic layer deposition of Mo5Si3 on itself. The slab was cut from the crystal at rev-vdW-DF2's lattice (a = 9.661, c = 4.905 Å), and is 6.8 Å thick, with its lowest 39% of atoms held and Si outermost. In rev-vdW-DF2 it had the lowest surface energy of 18 endings of 3 low-index faces that aren't polar, each in its smallest cell, at chemical potentials midway between those of the film's equilibria with its two neighbouring solids. In rev-vdW-DF2's tests of this slab with Cl, CO and an adatom, a finer k-mesh than the energies' moved an energy of adsorption by up to 0.01 eV (0.7%), a wider cell (where the site was the same) by 0.010 eV (0.5%), and more held layers by 0.11 eV (5.8%), where the percentages are of those energies' mean size.", "method": "Plane-wave PAW DFT in our DFT code. rev-vdW-DF2 made the structures and vibrations, from starts that learned potentials proposed, and r²SCAN+rVV10, optB88-vdW and RPBE are single points on those structures. optB88-vdW is close kin to rev-vdW-DF2, so their agreement shows little, and RPBE has no dispersion, so it binds large fragments too weakly. A star marks what is adsorbed. Each fragment is alone in its cell on a clean face, where a film that grows is crowded and rough. Energies are electronic, with no zero-point energy unless they say so. The slab is Mo30Si24, with its lowest 21 atoms held, in a cell of 1.01 nm² by 22.5 Å, with a dipole correction. Its k-mesh is 2×2 shifted for structures and 3×3 for energies, which are extrapolated from a Gaussian smearing of 0.2 eV. Each energy had a search for lower electronic states. rev-vdW-DF2's also tested for a magnet, and the other methods have spin only where it found one. Wavenumbers are with the slab held still, so by the reduced mass the stretch of a bond to one of its atoms is too low, by up to about half where that atom is much the lighter. Reactants and products are each at their lowest found, and apart, from runs that aren't among those timed here. Atoms count as bonded within 1.22 times the sum of their covalent radii plus 0.1 Å, and hollows of different stacking aren't told apart.", "search": "The learned potential PET-MAD began 18 scans and 40 guesses with the bonds half made, and refined the lowest, which it also tried at 24 other places. Another learned potential climbed from 32 copies of the lowest tops. DFT tried 2 of the lowest paths, and a lower one may exist. Moves between sites and conformers are taken to be faster than the step. One calculator jumped between all these structures, which is the likely cause of any warning on its trajectory's energy.", "known_errors": ["Against 15 barriers of small molecules on Ru, Rh, Ir and NiAl, derived from measurements (three are those of functionals that match molecular beams, one of them RPBE), the mean absolute error was 0.41 eV (46% of the mean size) in rev-vdW-DF2, 0.50 (55%) in r²SCAN+rVV10, 0.35 (39%) in optB88-vdW and 0.16 (18%) in RPBE. On average rev-vdW-DF2 put the 7 from the gas 0.56 eV (77%) too low, the 5 splittings on the surface 0.29 eV (31%) too low and the 3 recombinations 0.28 eV (22%) too high. In rev-vdW-DF2, 29 differences between them of over 0.2 eV (0.87 on average) were 58% off, and 86% had the right sign. So rev-vdW-DF2 missed our pass mark (0.2 eV and 25%, with differences under 50% off and 85% right in sign). RPBE met it. Trends between faces are barely tested. No measured case had a halogen, a precursor or a large ligand, or was on Mo or a silicide.", "In all 26 whole reactions that were checked against tabulated enthalpies (of metal halides, carbonyls and RuO₄), all four methods put the way from the gaseous precursor to the film too far uphill, by a mean 1.6 to 1.9 eV a molecule (47% to 57% of the mean size). Their spread doesn't show this error, and how it's shared among the steps is unknown.", "A random 162 steps were searched again on PET-MAD alone, about three times as hard and from another seed. In rev-vdW-DF2 its top was over 0.1 eV lower (about 14% of a typical barrier) in 24, and that much higher in 11. Only 10 of the lower ones were converged saddles that lead to the products, and those were at most 0.5 eV lower.", "As a test of the program alone, VASP made r²SCAN+rVV10 single points on the same structures for 1099 steps of smaller fragments without spin. Its barriers differed from our DFT code's by a mean 0.004 eV (0.6% of their mean size), and by at most 0.03."], "outcome": "The top is a saddle that was converged on DFT's forces, with a negative curvature along its mode. DFT relaxations from its two sides gave the structures before and after it. Those could stop at 0.05 eV/Å, so either may be a shelf and no true minimum.", "top_above_the_reactants_eV": {"rev-vdW-DF2": 1.37, "r²SCAN+rVV10": 1.46, "optB88-vdW": 1.36, "RPBE": 1.13, "range": "0.33 eV, 25% of their mean size (0.10 eV without RPBE)"}, "reaction_energy_eV": {"rev-vdW-DF2": 0.49, "r²SCAN+rVV10": 0.52, "optB88-vdW": 0.46, "RPBE": 0.39, "range": "0.13 eV, 28% of their mean size (0.06 eV without RPBE)", "signs": "agree"}, "rates": {"about": "By transition-state theory, at kT/h over the highest in free energy of the top and the two sides, with no tunnelling, diffusion or count of equivalent paths. Where two fragments meet, a constant is per site, and is to be multiplied by both coverages. The adsorbate's atoms vibrate harmonically on a rigid slab, with imaginary modes and those under 50 cm⁻¹ raised to that, which understates the entropy of what is loosely bound.", "°C": [200, 300, 400], "forward": {"rev-vdW-DF2_zero_point_change_to_the_top_eV": -0.01, "rev-vdW-DF2_prefactor_over_the_top_at_300_°C_per_s": "6.0e+12", "log10_rate_constant_per_s": {"rev-vdW-DF2": [-1.7, 0.8, 2.6], "r²SCAN+rVV10": [-2.7, 0.0, 1.9], "optB88-vdW": [-1.6, 0.9, 2.7], "RPBE": [0.9, 3.0, 4.4], "range": [3.6, 3.0, 2.5], "range_without_RPBE": [1.1, 0.9, 0.8]}}, "backward": {"rev-vdW-DF2_zero_point_change_to_the_top_eV": -0.01, "rev-vdW-DF2_prefactor_over_the_top_at_300_°C_per_s": "3.7e+12", "log10_rate_constant_per_s": {"rev-vdW-DF2": [3.2, 4.8, 6.0], "r²SCAN+rVV10": [2.6, 4.4, 5.6], "optB88-vdW": [3.1, 4.8, 6.0], "RPBE": [4.8, 6.2, 7.1], "range": [2.2, 1.8, 1.5], "range_without_RPBE": [0.6, 0.4, 0.4]}}}, "in_rev-vdW-DF2": {"apart": {"MoBr2*": "Mo to 3 Mo and 3 Si; Br to 2 Mo (×2)", "MoBr*": "Mo to 3 Mo and 3 Si; Br to 2 Mo", "Br*": "Br to 2 Mo"}, "along_the_path": {"before": {"eV_against_the_top_on_the_structures_mesh": -0.97, "parting_Mo1–Br2_Å": 2.44, "bonded": "Mo to 3 Mo and 3 Si; Br to 2 Mo"}, "top": {"eV_against_the_top_on_the_structures_mesh": 0.0, "parting_Mo1–Br2_Å": 3.88, "bonded": "Mo to 3 Mo and 3 Si; Br to 2 Si; Br to 2 Mo"}, "after": {"eV_against_the_top_on_the_structures_mesh": -0.17, "parting_Mo1–Br2_Å": 4.41, "bonded": "Mo to 3 Mo and 3 Si; Br to 1 Si; Br to 2 Mo"}}, "at_the_top": {"bonds_to_the_slab_Å": {"Mo1–Si(s)": [2.37, 2.42, 2.45], "Mo1–Mo(s)": [2.81, 2.82, 3.09], "Br2–Si(s)": [2.58, 2.69], "Br3–Mo(s)": [2.64, 2.78]}, "own_bonds_Å": {"Mo1–Br3": 2.69}, "bader_charge_e": -0.78, "bader_charges_e": {"Mo1": 0.19, "Br2": -0.51, "Br3": -0.47}, "work_function_eV": {"clean": 4.92, "with_it": 4.81}, "d_band_centre_of_the_bonded_atoms_when_clean_eV": -0.34, "largest_move_of_a_slab_atom_Å": 0.22, "wavenumbers_cm-1": "41i 44 80 92 132 137 174 195 213", "structure_Å": "Mo1 0.00 0.00 0.65; Br2 -0.03 -3.50 2.31; Br3 2.53 -0.43 1.44; Mo(s) -0.69 -0.56 -2.01; Si(s) 0.93 1.35 -1.06; Mo(s) -1.78 1.91 -1.00; Mo(s) 1.84 -1.49 -0.87; Si(s) -2.33 -0.50 0.11; Si(s) -0.61 -2.27 0.12; Si(s) 1.33 -3.84 0.02; Mo(s) 3.65 0.51 -0.93"}}, "run_times": ["a search for a fragment's poses with the learned potential PET-MAD (57 atoms): 200 s on 16 vCPUs (Intel Xeon).", "a search for a step's saddles with the learned potential PET-MAD (57 atoms): 880 s on 16 vCPUs (AMD EPYC).", "rev-vdW-DF2 search for a saddle and its ends in our DFT code, with the learned potential PET-MAD choosing the steps (57 atoms): 383 s on 16 vCPUs (AMD EPYC).", "rev-vdW-DF2 relaxation of a slab in our DFT code (54 atoms): 20 s on 16 vCPUs (AMD EPYC).", "rev-vdW-DF2 single point on a slab in our DFT code, with a search for lower electronic states, 3 runs (54 to 57 atoms): 14 to 162 s each on 16 vCPUs (AMD EPYC, Intel Xeon).", "r²SCAN+rVV10 single point on a slab in our DFT code, with a search for lower electronic states, 2 runs (54 to 57 atoms): 105 to 152 s each on 16 vCPUs (Intel Xeon).", "optB88-vdW single point on a slab in our DFT code, with a search for lower electronic states, 2 runs (54 to 57 atoms): 19 to 42 s each on 16 vCPUs (AMD EPYC, Intel Xeon).", "RPBE single point on a slab in our DFT code, with a search for lower electronic states, 2 runs (54 to 57 atoms): 16 to 29 s each on 16 vCPUs (AMD EPYC).", "searches for saddles and their ends with a learned potential, and not DFT (57 atoms): 25 s on one shared H100.", "rev-vdW-DF2 force constants of an adsorbate by finite differences in our DFT code (57 atoms): 277 s on 16 vCPUs (Intel Xeon)."]}